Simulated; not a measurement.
{"material": "I4₁/amd TiO₂(112) on Pnma SrRuO₃(010)", "what": "A dielectric film's permittivity, and the inverse capacitance of its ideal interface, calculated in r²SCAN+rVV10", "check_against_measurements": "The interface capacitance from this method failed its check against measurements, so it is only an ideal, abrupt interface's and shouldn't be taken for a real device's. On six measured capacitors it did worse than guessing, being about 60 m²/F too low for two of amorphous Al₂O₃, for which sapphire stood in, and from 7 too low to 9 too high for the others. The permittivities were far better than guessing, but also missed the bars that were set beforehand: the static one through a few crystals with soft modes, and the electronic one narrowly.", "cell": {"method": "Both lattices are from r²SCAN+rVV10 in VASP, and the electrode is strained to fit the film. This is the pair's smallest fit, whose faces needn't be those that would grow. The learned potential PET-MAD, with D3's dispersion, relaxed 32 placings and chose the endings and how the two lie. The potential has no spin, so it held the electrode rigid, with stand-ins for any Fe or Co. r²SCAN+rVV10 in our DFT code then relaxed the stack to 0.01 eV/Å, within any symmetry that it nearly had, and with the electrode's last 3 Å held where that potential left it. In DFT the electrode started as a ferromagnet. It wasn't searched for unstable modes, and nothing tests whether the two would react.", "film": {"bulk_lattice_lengths_A": [3.785, 3.785, 9.516], "atoms": 60, "thickness_between_outer_atoms_A": 22.5, "plane_at_the_interface_before_relaxing": "2 O"}, "electrode": {"bulk_lattice_lengths_A": [5.531, 7.848, 5.568], "atoms": 30, "thickness_between_outer_atoms_A": 10.5, "plane_at_the_interface_before_relaxing": "4 O and 2 Ru", "strain_in_the_plane": "−1.9% and −3.2%"}, "shortest_distance_across": "1.94 Å, from the electrode's Ru to the film's O"}, "with_frozen_ions": {"method": "r²SCAN+rVV10, with electrons and then holes drawn in by a charged sheet over the film. The ions are frozen.", "program": "our DFT code", "no_value": "The gate changed the filling of the film's own levels by more than our limit, which is 2% of the added carriers, with both electrons and holes. That says nothing of a real stack's leakage, since this functional's gaps are too narrow and the levels may belong to the film's cut faces."}, "bulk_crystal": {"method": "The dielectric response of the film's bulk crystal in r²SCAN+rVV10, along the film's normal, at 0 K and in a fixed cell", "program": "our DFT code", "known_error": "Against measurements, the electronic value was 5% too high on average (41 crystals). The static one was a median of 5% off (43), but up to 60% too high where a mode is soft, and over three times too high in rutile.", "pressure_at_this_lattice_GPa": -1.0, "static_permittivity": 50.9, "electronic_permittivity": 6.07}, "structure": {"about": "As relaxed above. The first 60 atoms are the film's.", "cell_in_the_plane_A": [[5.353, 0.0], [0.0, 5.459]], "symbols": "O O Ti Ti O O O O Ti Ti O O O O Ti Ti O O O O Ti Ti O O O O Ti Ti O O O O Ti Ti O O O O Ti Ti O O O O Ti Ti O O O O Ti Ti O O O O Ti Ti O O Sr Sr O O O O Ru Ru O O Sr Sr O O O O Ru Ru O O Sr Sr O O O O Ru Ru O O", "positions_A": "4.04 2.09 40.44; 5.19 4.82 40.44; 4.15 3.61 39.46; 5.08 0.88 39.46; -0.03 2.77 38.44; 3.91 0.04 38.44; 1.29 0.69 38.23; 2.59 3.42 38.23; 1.36 2.35 37.19; 2.52 5.08 37.19; 2.62 1.36 36.22; 1.26 4.09 36.22; 3.92 4.74 35.83; -0.04 2.01 35.83; 3.99 0.99 34.87; 5.24 3.72 34.87; 5.29 5.46 33.90; 3.94 2.73 33.90; 1.26 3.42 33.52; 2.61 0.69 33.52; 1.29 5.14 32.55; 2.59 2.40 32.55; 2.61 4.14 31.58; 1.27 1.41 31.58; 3.94 2.10 31.19; 5.29 4.83 31.19; 3.96 3.82 30.23; 5.27 1.09 30.23; 5.29 2.82 29.25; 3.94 0.09 29.26; 1.26 0.78 28.87; 2.61 3.51 28.87; 1.28 2.52 27.91; 2.59 5.24 27.91; 2.62 1.51 26.94; 1.27 4.24 26.93; 3.94 4.92 26.54; 5.29 2.19 26.55; 3.97 1.20 25.60; 5.26 3.93 25.58; 5.29 0.19 24.60; 3.94 2.91 24.60; 1.25 3.59 24.21; 2.60 0.88 24.24; 1.31 5.36 23.28; 2.56 2.61 23.27; 2.66 4.33 22.33; 1.27 1.58 22.26; 3.90 2.23 21.88; -0.04 5.00 21.91; 4.03 4.02 20.99; 5.19 1.26 20.92; 5.30 2.94 20.01; 4.01 0.22 19.87; 1.23 0.89 19.48; 2.62 3.82 19.69; 1.50 2.74 18.85; 2.49 0.04 18.49; 2.99 1.84 18.00; 0.98 4.18 17.90; 0.64 1.72 6.00; 3.31 4.41 6.00; 3.45 1.40 6.00; 0.78 4.73 6.00; 4.61 3.22 7.79; 1.94 2.90 7.79; 0.76 4.43 8.02; 3.43 1.70 8.02; 2.25 0.17 8.25; 4.93 0.49 8.25; 0.87 1.68 10.01; 3.54 4.45 10.02; 3.43 1.98 10.05; 0.75 4.15 10.05; 4.99 0.57 11.81; 2.32 0.10 11.82; 3.42 1.70 12.03; 0.74 4.43 12.02; 1.84 2.83 12.21; 4.52 3.30 12.25; 0.60 1.73 14.03; 3.29 4.40 14.07; 3.41 1.40 14.02; 0.74 4.73 13.99; 4.55 3.28 15.82; 1.89 2.87 15.69; 0.72 4.43 15.99; 3.44 1.71 16.04; 2.41 0.03 16.47; 5.03 0.60 16.21"}, "run_times": ["structure search with the learned potential PET-MAD and D3 (90 atoms): 177 s on 16 vCPUs (AMD EPYC).", "r²SCAN+rVV10 relaxation of the stack in our DFT code (90 atoms): 782 s on 16 vCPUs (AMD EPYC).", "r²SCAN+rVV10 gating of the stack with frozen ions in our DFT code, 2 runs (90 atoms): 559 to 593 s each on 32 vCPUs (AMD EPYC).", "r²SCAN+rVV10 dielectric response of the bulk crystal in our DFT code (6 atoms): 31 s on 16 vCPUs (AMD EPYC)."]}